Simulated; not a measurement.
{"formula": "BaIn2CrF8", "space_group": "P-1", "property": "electric field gradients and quadrupole couplings", "method": {"name": "r²SCAN+U (U = 1 eV on Cr)", "program": "dft", "known_error": "In our tests on 74 crystals, none a known magnet or with a U, 83 quadrupole couplings lay typically 10% from the measured ones, but small ones can be far off, and in four salts with nearly degenerate d orbitals Fe's Mössbauer splittings were mostly 1.6 to 3 times too large."}, "notes": ["The gradients are for atoms at rest. Vzz is the tensor's principal value of largest size. A coupling is the size of eQVzz/h, for the isotope's tabulated quadrupole moment Q (Stone, IAEA, INDC(NDS)-0833, 2021). A site's number counts its element's sites in the structure's order.", "Spin–orbit coupling is left out, which can move the gradients at and beside In. In our tests it moved some heavy elements' by next to nothing, and Bi's in Bi₂Se₃ by over half.", "The gradients are those of the magnetic state, whose order, uneven filling of the orbitals or slight distortion can give a site a gradient or an asymmetry that the structure's symmetry forbids. Where it makes a site's atoms differ, the largest is given. An NQR line leaves out the hyperfine field of that order, which would split it.", "The remaining notes are on the crystal's structure and ground state.", "In our tests on five chlorides and bromides, the gap in r²SCAN with a U was up to 1.5 eV too narrow. We have tested no fluoride, whose gap may be several eV too narrow.", "r²SCAN+U can choose the wrong magnetic order, or give one to a crystal that really has none."], "caution": "Some of these results are doubtful; see the notes after them.", "structure": {"cell": {"a": 6.334, "b": 4.317, "c": 7.589, "alpha": 80.39, "beta": 77.21, "gamma": 74.98}, "sites": [["Ba", "1a", 0, 0, 0], ["In", "2i", 0.4315, 0.4305, 0.6804], ["Cr", "1b", 0, 0, 0.5], ["F", "2i", 0.0678, 0.6041, 0.6665], ["F", "2i", 0.2221, 0.836, 0.2864], ["F", "2i", 0.3468, -0.0366, 0.7217], ["F", "2i", 0.2861, 0.4117, 0.9516]], "relaxed_in": "r²SCAN+U (U = 1 eV on Cr)", "starting_structure": "a calculated one from the Alexandria database"}, "values": {"sites": {"Ba": {"Vzz_1e21_V_per_m2": -7.31, "asymmetry": 0.17, "isotope": "137Ba", "quadrupole_coupling_size_MHz": 41.7, "highest_NQR_line_MHz": 21.0}, "In": {"Vzz_1e21_V_per_m2": -23.7, "asymmetry": 0.28, "Vzz_axis": "towards a neighbouring F", "isotope": "115In", "quadrupole_coupling_size_MHz": 443, "highest_NQR_line_MHz": 73.4}, "Cr": {"Vzz_1e21_V_per_m2": -2.07, "asymmetry": 0.51, "isotope": "53Cr", "quadrupole_coupling_size_MHz": 7.5, "highest_NQR_line_MHz": 3.91}, "F1": {"Vzz_1e21_V_per_m2": 5.78, "asymmetry": 0.57}, "F2": {"Vzz_1e21_V_per_m2": 7.16, "asymmetry": 0.85}, "F3": {"Vzz_1e21_V_per_m2": 7.08, "asymmetry": 0.3}, "F4": {"Vzz_1e21_V_per_m2": 8.07, "asymmetry": 0.04}}}, "ground_state": {"method": "r²SCAN+U", "program": "dft", "energy_above_hull_meV_per_atom": 82, "magnetic_order": "ferromagnetic", "kind_of_order_is_decided_in_this_method": false}, "notes_on_the_results": {"notes": ["By Löwdin's projections, In's p orbital along the axis of Vzz holds 0.53 electrons, and the two across it 0.29 each on average. These counts move charge from anions to cations, so they compare only between sites with like neighbours, and to about 0.03 electron. In our tests such counts followed large changes of a gradient, but not always those of about 10%.", "Where the asymmetry is near 1, Vzz's sign and axis say little.", "The remaining notes are on the crystal's structure and ground state.", "The crystal's relaxation moved far from the starting structure.", "The magnetic order is undecided, since the lowest states are too close to rank with confidence.", "The gap depends on the order: in r²SCAN+U and on the same k-points, another state, with opposed spins and no net moment, has a gap that is 0.05 eV wider.", "The electrons with a U may settle in several states, and this is the lowest that a search found in this cell."]}, "run_times": {"this_property": ["r²SCAN+U single point with electric field gradients (12 atoms, 216 k-points, spin-polarised): 33 s on 16 vCPUs (AMD EPYC).", "r²SCAN+U single point (12 atoms, 216 k-points, spin-polarised): 41 s on 16 vCPUs (AMD EPYC).", "Together these used 20 vCPU-minutes."]}}